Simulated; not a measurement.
{"series": "Al(N(CH3)2)(MeCp)* → Al(MeCp)* + N(CH3)2* (MeCp is methylcyclopentadienyl, C6H7), on the clean faces of conductors", "what_changes": "the face", "about": "These values are gathered from the members' own records, and the series may have further members that aren't given here. A pair of members is compared in the methods that have both. The methods disagree on it if two put it in opposite orders, each by more than any stated margin, and it's otherwise too close to tell if one is within that margin. Signs are counted likewise. A percentage is null where the mean size is within the margin. Agreement between methods doesn't show that they're right.", "quantities": [{"quantity": "the reaction's energy, in eV", "methods_and_checks": ["Plane-wave PAW DFT. rev-vdW-DF2 made the structures and vibrations, from starts that learned potentials proposed, and r²SCAN+rVV10, optB88-vdW and RPBE are single points on those structures. optB88-vdW is close kin to rev-vdW-DF2, so their agreement shows little, and RPBE has no dispersion, so it binds large fragments too weakly. A star marks what is adsorbed. Each fragment is alone in its cell on a clean face, where a film that grows is crowded and rough. Energies are electronic, with no zero-point energy unless they say so. Against 9 binding energies of H, O and small molecules on Ru, Rh and Ir, derived from measurements, the mean absolute error was 0.33 eV (29% of the mean size) in rev-vdW-DF2, 0.49 (43%) in r²SCAN+rVV10, 0.33 (29%) in optB88-vdW and 0.29 (25%) in RPBE. In rev-vdW-DF2, all of them were too strong. RPBE's error is mostly that of NH₃ and two alkanes, which it binds too weakly or not at all. In rev-vdW-DF2, 7 differences between them of over 0.2 eV (0.61 on average) were 25% off, and 100% had the right sign. So rev-vdW-DF2 missed our pass mark (0.2 eV and 25%, with differences under 50% off and 85% right in sign). Trends between faces are barely tested. No measured case had a halogen, a precursor or a large ligand, or was on Mo or a compound. In all 26 whole reactions that were checked against tabulated enthalpies (of metal halides, carbonyls and RuO₄), all four methods put the way from the gaseous precursor to the film too far uphill, by a mean 1.6 to 1.9 eV a molecule (47% to 57% of the mean size). Their spread doesn't show this error, and how it's shared among the steps is unknown."], "members": [{"member": "Al₃Sc(111)", "rev-vdW-DF2": 0.24, "r²SCAN+rVV10": 0.17, "optB88-vdW": 0.28, "RPBE": -0.11}, {"member": "D0₂₃-ZrAl₃(110)", "rev-vdW-DF2": -0.13, "r²SCAN+rVV10": -0.18, "optB88-vdW": -0.08, "RPBE": -0.36}], "agreement": {"margin": 0.05, "all methods but RPBE": {"on_each_member's_sign": {"agree": 2, "disagree": 0}, "on_each_pair's_order": {"agree": 1, "disagree": 0}}, "all methods": {"on_each_member's_sign": {"agree": 1, "disagree": 1}, "on_each_pair's_order": {"agree": 1, "disagree": 0}}, "r²SCAN+rVV10 against rev-vdW-DF2": {"on_each_member's_sign": {"agree": 2, "disagree": 0}, "on_each_pair's_order": {"agree": 1, "disagree": 0}, "mean_difference": -0.06, "mean_absolute_difference_as_percent_of_the_mean_size": 32.4, "mean_absolute_difference_in_changes_between_members_as_percent_of_their_mean_size": 5.4}, "optB88-vdW against rev-vdW-DF2": {"on_each_member's_sign": {"agree": 2, "disagree": 0}, "on_each_pair's_order": {"agree": 1, "disagree": 0}, "mean_difference": 0.045, "mean_absolute_difference_as_percent_of_the_mean_size": 24.3, "mean_absolute_difference_in_changes_between_members_as_percent_of_their_mean_size": 2.7}, "RPBE against rev-vdW-DF2": {"on_each_member's_sign": {"agree": 1, "disagree": 1}, "on_each_pair's_order": {"agree": 1, "disagree": 0}, "mean_difference": -0.29, "mean_absolute_difference_as_percent_of_the_mean_size": 156.8, "mean_absolute_difference_in_changes_between_members_as_percent_of_their_mean_size": 32.4}}}, {"quantity": "the barrier, as the rise from the reactants to the highest of them, the top and the products, in eV", "methods_and_checks": ["Plane-wave PAW DFT. rev-vdW-DF2 made the structures and vibrations, from starts that learned potentials proposed, and r²SCAN+rVV10, optB88-vdW and RPBE are single points on those structures. optB88-vdW is close kin to rev-vdW-DF2, so their agreement shows little, and RPBE has no dispersion, so it binds large fragments too weakly. A star marks what is adsorbed. Each fragment is alone in its cell on a clean face, where a film that grows is crowded and rough. Energies are electronic, with no zero-point energy unless they say so. Against 15 barriers of small molecules on Ru, Rh, Ir and NiAl, derived from measurements (three are those of functionals that match molecular beams, one of them RPBE), the mean absolute error was 0.41 eV (46% of the mean size) in rev-vdW-DF2, 0.50 (55%) in r²SCAN+rVV10, 0.35 (39%) in optB88-vdW and 0.16 (18%) in RPBE. On average rev-vdW-DF2 put the 7 from the gas 0.56 eV (77%) too low, the 5 splittings on the surface 0.29 eV (31%) too low and the 3 recombinations 0.28 eV (22%) too high. In rev-vdW-DF2, 29 differences between them of over 0.2 eV (0.87 on average) were 58% off, and 86% had the right sign. So rev-vdW-DF2 missed our pass mark (0.2 eV and 25%, with differences under 50% off and 85% right in sign). RPBE met it. Trends between faces are barely tested. No measured case had a halogen, a precursor or a large ligand, or was on Mo or a silicide. In all 26 whole reactions that were checked against tabulated enthalpies (of metal halides, carbonyls and RuO₄), all four methods put the way from the gaseous precursor to the film too far uphill, by a mean 1.6 to 1.9 eV a molecule (47% to 57% of the mean size). Their spread doesn't show this error, and how it's shared among the steps is unknown."], "members": [{"member": "Al₃Sc(111)", "rev-vdW-DF2": 0.68, "r²SCAN+rVV10": 0.75, "optB88-vdW": 0.71, "RPBE": 0.53}, {"member": "D0₂₃-ZrAl₃(110)", "rev-vdW-DF2": 0.8, "r²SCAN+rVV10": 0.84, "optB88-vdW": 0.79, "RPBE": 0.65}], "agreement": {"margin": 0.05, "all methods but RPBE": {"on_each_member's_sign": {"agree": 2, "disagree": 0}, "on_each_pair's_order": {"agree": 1, "disagree": 0}}, "all methods": {"on_each_member's_sign": {"agree": 2, "disagree": 0}, "on_each_pair's_order": {"agree": 1, "disagree": 0}}, "r²SCAN+rVV10 against rev-vdW-DF2": {"on_each_member's_sign": {"agree": 2, "disagree": 0}, "on_each_pair's_order": {"agree": 1, "disagree": 0}, "mean_difference": 0.055, "mean_absolute_difference_as_percent_of_the_mean_size": 7.4, "mean_absolute_difference_in_changes_between_members_as_percent_of_their_mean_size": 25.0}, "optB88-vdW against rev-vdW-DF2": {"on_each_member's_sign": {"agree": 2, "disagree": 0}, "on_each_pair's_order": {"agree": 1, "disagree": 0}, "mean_difference": 0.01, "mean_absolute_difference_as_percent_of_the_mean_size": 2.7, "mean_absolute_difference_in_changes_between_members_as_percent_of_their_mean_size": 33.3}, "RPBE against rev-vdW-DF2": {"on_each_member's_sign": {"agree": 2, "disagree": 0}, "on_each_pair's_order": {"agree": 1, "disagree": 0}, "mean_difference": -0.15, "mean_absolute_difference_as_percent_of_the_mean_size": 20.3, "mean_absolute_difference_in_changes_between_members_as_percent_of_their_mean_size": 0.0}}}]}